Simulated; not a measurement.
{"formula": "SrLaMnRuO6", "space_group": "Pc", "property": "refractive index and optical absorption", "method": {"name": "r²SCAN+U by independent particles, moved to HSE06's gap, without excitons, local fields, phonons or spin–orbit coupling", "program": "dft", "known_error": "We have no test on magnets, and in our tests on 54 other crystals with direct gaps over 1.2 eV, it missed the refractive index measured below the gap by 3% on average."}, "notes": ["The onsets share the error of HSE06's gap. In our tests on 44 magnetic insulators of 3d metals, HSE06 missed the measured gap, mostly an edge of absorption, by 0.7 eV on average, and was usually too wide.", "Coordinates of k are in the reciprocal axes of the conventional cell.", "The remaining notes are on the crystal's structure and ground state.", "r²SCAN+U can choose the wrong magnetic order, or give one to a crystal that really has none."], "caution": "Some of these results are doubtful; see the notes after them.", "structure": {"cell": {"a": 5.606, "b": 5.678, "c": 9.703, "beta": 125.18}, "sites": [["Sr", "2a", 0, 0.2169, 0], ["La", "2a", 0.4856, 0.2944, 0.5011], ["Mn", "2a", 0.7441, 0.2431, 0.2506], ["Ru", "2a", 0.2433, 0.2474, 0.7494], ["O", "2a", 0.0055, 0.4575, 0.7849], ["O", "2a", 0.0916, 0.0359, 0.2912], ["O", "2a", 0.4114, 0.479, 0.2087], ["O", "2a", 0.4838, 0.0504, 0.7069], ["O", "2a", 0.5508, 0.2733, 0.99], ["O", "2a", 0.9175, 0.2344, 0.5079]], "relaxed_in": "r²SCAN+U (U = 1.7 eV on Mn)", "starting_structure": "a calculated one from the Materials Project"}, "values": {"refractive_index_at_long_wavelengths": 2.92, "electronic_permittivity": 8.5, "refractive_index_at_589_nm": 1.94, "refractive_index_at_589_nm_by_polarisation": {"at 46° from c": 1.87, "along b": 1.96, "at 11° from a": 1.98}, "birefringence_at_long_wavelengths": 0.067, "birefringence_at_589_nm": 0.112, "abbe_number": null, "onset_of_direct_absorption_at_1_per_μm_eV": 1.0, "onset_above_band_gap_eV": 0.02, "onset_of_direct_absorption_at_10_per_μm_eV": 1.19, "direct_absorption_at_589_nm_per_μm": 9.6, "efficiency_of_an_ideal_solar_cell_0.5_μm_thick_by_direct_absorption_percent": 30.2}, "ground_state": {"method": "r²SCAN+U", "program": "dft", "energy_above_hull_meV_per_atom": 0, "magnetic_order": "ferrimagnetic"}, "notes_on_the_results": {"notes": ["Every transition is moved up by 0.64 eV, which makes the least direct gap 0.98 eV, as in HSE06. That is also its band gap.", "The transition across r²SCAN+U's least direct gap, at the zone-boundary point k = (0.5, 0, 0), is weak: its Kane energy 2|p|²/m is 0.38 eV, as a mean over polarisations. That is summed over the 2 transitions within about 0.03 eV of the lowest. The first transition at that point whose mean Kane energy is 1 eV or more lies 3.05 eV higher.", "The polarisations' onsets lie close together: their spread, from where one reaches 1 per μm to where all do, is 0.08 eV.", "Up to 8 eV, the mean ε₂, smoothed by 0.1 eV, has peaks of 9.7 at 1.4 eV, 6.8 at 4.1 eV, 4.2 at 6.1 eV and 6.1 at 7.8 eV.", "Light of 589 nm lies above the direct gap, so the index there is the real part of a complex one, which we haven't tested and which can change fast with the wavelength. The mean index rises by 0.4692 from 656 to 486 nm, for an Abbe number of 2.0, which doesn't count, since the crystal absorbs at or near those wavelengths.", "Sunlight (AM1.5G) offers 49.6 mA/cm² above the band gap of 0.98 eV, of which a film 500 nm thick on a mirror, with no reflection at its front, absorbs 47.9. With only the radiative loss of a perfect absorber with that gap, a film's efficiency would be 30.2%. That is as uncertain as the absorption near the edge.", "The shift exceeds the gap that it corrects, so the strength of the absorption near the edge is uncertain. Where that absorption is strong, the index is uncertain too, even at long wavelengths. In a magnet one shift for all transitions is crude, and those within an ion's own shell, which colour many such crystals, are missing. r²SCAN+U misplaces the f levels of La, so the transitions from or to them are unreliable.", "HSE06 can hold up moments and open a false gap in a compound of a 4d or 5d metal that is really a metal, as many ruthenates and molybdates are.", "The remaining notes are on the crystal's structure and ground state.", "The crystal has moments on Ru, which has no U, and in our tests on such compounds the gap in r²SCAN+U was typically a third of HSE06's.", "The ground state leaves out spin–orbit coupling, which is strong on Ru, and can change or remove the moments, and with them the order and any gap."]}, "run_times": {"this_property": ["HSE06 single point with band energies (20 atoms, 36 k-points, bands at 8 k-points, spin-polarised): 77 s on 16 vCPUs (AMD EPYC).", "PBEsol+U single point (20 atoms, 12 k-points, spin-polarised): 14 s on 4 vCPUs (AMD EPYC).", "HSE06 single point (20 atoms, 36 k-points, spin-polarised): 57 s on 16 vCPUs (AMD EPYC).", "r²SCAN+U single point with independent-particle optics (20 atoms, 160 k-points, 80-point k-mesh for the optics, 201 bands, k·p interpolation between the k-points, spin-polarised): 89 s on 16 vCPUs (AMD EPYC).", "r²SCAN+U single point with independent-particle optics (20 atoms, 160 k-points, 1 k-point for the optics, 78 empty bands, spin-polarised): 1.7 min on 16 vCPUs (AMD EPYC).", "Together these used 88 vCPU-minutes."]}}